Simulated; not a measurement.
{"formula": "Ta5RhIr4", "space_group": "P4/mmm", "property": "Mössbauer parameters", "of": {"nucleus": "193Ir"}, "method": {"name": "r²SCAN", "program": "dft", "known_error": "These runs use's own PAW data, which differ from the ground state's."}, "notes": ["Spin–orbit coupling is left out, which can move the gradients at and beside Ta and Ir. In our tests it moved some heavy elements' by next to nothing, and Bi's in Bi₂Se₃ by over half."], "caution": "Some of these results are doubtful; see the notes after them.", "values": {"sites": {"Ir1": {"isomer_shift_mm_per_s": 0.91, "quadrupole_splitting_mm_per_s": 0.14, "Vzz_1e21_V_per_m2": 0.91, "asymmetry": 0, "Vzz_axis": "along c"}, "Ir2": {"isomer_shift_mm_per_s": 0.94, "quadrupole_splitting_mm_per_s": null}}, "mean_isomer_shift_mm_per_s": 0.92}, "structure": {"cell": {"a": 2.867, "c": 19.209}, "sites": [["Ta", "1a", 0, 0, 0], ["Ta", "2g", 0, 0, 0.2005], ["Ta", "2g", 0, 0, 0.4005], ["Rh", "1d", 0.5, 0.5, 0.5], ["Ir", "2h", 0.5, 0.5, 0.1], ["Ir", "2h", 0.5, 0.5, 0.3009]], "relaxed_in": "r²SCAN", "starting_structure": "a calculated one from the Alexandria database"}, "ground_state": {"method": "r²SCAN", "program": "dft", "energy_above_hull_meV_per_atom": 18, "magnetic_order": "none"}, "notes_on_the_results": {"notes": ["The parameters are for atoms at rest. Velocities are for the γ ray of 73 keV. The splitting has the sign of eQVzz, for the ground level's tabulated quadrupole moment Q of +751 mb (Stone, IAEA, INDC(NDS)-0833, 2021). A site's number counts its element's sites in the structure's order.", "At Ir1, a coarser mesh of k-points changes the quadrupole splitting by 0.02 mm/s.", "At Ir2 the calculation gives a quadrupole splitting of +0.01 mm/s, from Vzz = +0.090 along c and η = 0 (a coarser mesh of k-points changes it by 0.02 mm/s), with Vzz in 10²¹ V/m². The mesh changes the quadrupole splitting by more than its size, so it isn't given as a value.", "By Löwdin's projections in the DFT code, Ir1's d orbitals hold 7.92 electrons, and dxy + dx²−y² − (dxz + dyz)/2 − dz² is 0.00, with z along the axis of Vzz; Ir2's d orbitals hold 7.91 electrons, and dxy + dx²−y² − (dxz + dyz)/2 − dz² is +0.01, with z along the axis of Vzz. These counts move charge from anions to cations, so they compare only between sites with like neighbours, and to about 0.03 electron. A positive imbalance makes Vzz more positive, but uneven p orbitals, which aren't counted, often outweigh it.", "The isomer shift is against Ir metal, from the density at the nucleus by a straight line that is fitted to the measured shifts of 7 sites. So few sites make the known error itself unsure, and five of them are complex ions, which we calculated in salts of our own choice."]}, "run_times": {"this_property": ["r²SCAN single point with electric field gradients (10 atoms, 2,352 k-points): 3.6 min on 4 vCPUs (Intel Xeon).", "r²SCAN single point with electric field gradients on a coarser k-mesh as a check (10 atoms, 1,156 k-points): 41 s on 4 vCPUs (Intel Xeon).", "r²SCAN single point (10 atoms, 576 k-points): 27 s on 4 vCPUs (AMD EPYC).", "Together these used 19 vCPU-minutes."]}}